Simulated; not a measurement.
{"formula": "BaMo2(P2O7)2", "space_group": "C2/c", "property": "electric field gradients and quadrupole couplings", "method": {"name": "r²SCAN+U (U = 2.7 eV on Mo)", "program": "dft", "known_error": "In our tests on 74 crystals, none a known magnet or with a U, 83 quadrupole couplings lay typically 10% from the measured ones, but small ones can be far off, and in four salts with nearly degenerate d orbitals Fe's Mössbauer splittings were mostly 1.6 to 3 times too large."}, "notes": ["The gradients are for atoms at rest. Vzz is the tensor's principal value of largest size. A coupling is the size of eQVzz/h, for the isotope's tabulated quadrupole moment Q (Stone, IAEA, INDC(NDS)-0833, 2021). A site's number counts its element's sites in the structure's order.", "The gradients are those of the magnetic state, whose order, uneven filling of the orbitals or slight distortion can give a site a gradient or an asymmetry that the structure's symmetry forbids. Where it makes a site's atoms differ, the largest is given. An NQR line leaves out the hyperfine field of that order, which would split it.", "The remaining notes are on the crystal's structure and ground state.", "The gap in r²SCAN+U may be too narrow, but a U on Mo or W can also open a gap in a crystal that is really a metal.", "r²SCAN+U can choose the wrong magnetic order, or give one to a crystal that really has none."], "caution": "Some of these results are doubtful; see the notes after them.", "values": {"sites": {"Ba": {"Vzz_1e21_V_per_m2": 10.4, "asymmetry": 0.08, "isotope": "137Ba", "quadrupole_coupling_size_MHz": 59.6, "highest_NQR_line_MHz": 29.8}, "Mo1": {"Vzz_1e21_V_per_m2": -3.13, "asymmetry": 0.98, "isotope": "95Mo", "quadrupole_coupling_size_MHz": 1.67, "highest_NQR_line_MHz": 0.442}, "Mo2": {"Vzz_1e21_V_per_m2": -1.54, "asymmetry": 0.44, "isotope": "95Mo", "quadrupole_coupling_size_MHz": 0.821, "highest_NQR_line_MHz": 0.238}, "P1": {"Vzz_1e21_V_per_m2": 4.58, "asymmetry": 0.33}, "P2": {"Vzz_1e21_V_per_m2": 5.73, "asymmetry": 0.11}, "O1": {"Vzz_1e21_V_per_m2": 9.3, "asymmetry": 0.07, "Vzz_axis": "towards a neighbouring P", "isotope": "17O", "quadrupole_coupling_size_MHz": 5.76, "highest_NQR_line_MHz": 1.73}, "O2": {"Vzz_1e21_V_per_m2": 9.44, "asymmetry": 0.57, "Vzz_axis": "towards a neighbouring P", "isotope": "17O", "quadrupole_coupling_size_MHz": 5.84, "highest_NQR_line_MHz": 1.66}, "O3": {"Vzz_1e21_V_per_m2": 9.4, "asymmetry": 0.17, "Vzz_axis": "towards a neighbouring P", "isotope": "17O", "quadrupole_coupling_size_MHz": 5.82, "highest_NQR_line_MHz": 1.74}, "O4": {"Vzz_1e21_V_per_m2": 9.56, "asymmetry": 0.38, "Vzz_axis": "towards a neighbouring P", "isotope": "17O", "quadrupole_coupling_size_MHz": 5.92, "highest_NQR_line_MHz": 1.73}, "O5": {"Vzz_1e21_V_per_m2": 9.92, "asymmetry": 0.03, "Vzz_axis": "towards a neighbouring P", "isotope": "17O", "quadrupole_coupling_size_MHz": 6.14, "highest_NQR_line_MHz": 1.84}, "O6": {"Vzz_1e21_V_per_m2": 8.99, "asymmetry": 0.48, "Vzz_axis": "towards a neighbouring P", "isotope": "17O", "quadrupole_coupling_size_MHz": 5.57, "highest_NQR_line_MHz": 1.6}, "O7": {"Vzz_1e21_V_per_m2": 12.8, "asymmetry": 0.45, "Vzz_axis": "at 24° to its shortest bond (to P)", "isotope": "17O", "quadrupole_coupling_size_MHz": 7.94, "highest_NQR_line_MHz": 2.3}}}, "structure": {"cell": {"a": 10.884, "b": 10.68, "c": 9.871, "beta": 103.68}, "sites": [["Ba", "4c", 0.25, 0.25, 0], ["Mo", "4a", 0, 0, 0], ["Mo", "4e", 0, 0.4507, 0.25], ["P", "8f", 0.055, 0.3086, 0.5588], ["P", "8f", 0.2239, 0.0454, 0.301], ["O", "8f", 0.0154, 0.1783, 0.5937], ["O", "8f", 0.0379, 0.402, 0.9018], ["O", "8f", 0.0632, 0.3193, 0.4093], ["O", "8f", 0.1342, 0.0859, 0.1659], ["O", "8f", 0.1622, 0.0131, 0.4182], ["O", "8f", 0.1851, 0.4405, 0.2125], ["O", "8f", 0.1917, 0.3291, 0.6609]], "relaxed_in": "r²SCAN+U (U = 2.7 eV on Mo)", "starting_structure": "a measured one from the Crystallography Open Database"}, "ground_state": {"method": "r²SCAN+U", "program": "dft", "energy_above_hull_meV_per_atom": 0, "magnetic_order": "ferrimagnetic", "kind_of_order_is_decided_in_this_method": false}, "notes_on_the_results": {"notes": ["By Löwdin's projections, O4's p orbital along the axis of Vzz holds 1.54 electrons, and the two across it 1.78 each on average; O5's p orbital along the axis of Vzz holds 1.54 electrons, and the two across it 1.78 each on average; O7's p orbital along the axis of Vzz holds 1.48 electrons, and the two across it 1.80 each on average. These counts move charge from anions to cations, so they compare only between sites with like neighbours, and to about 0.03 electron. In our tests such counts followed large changes of a gradient, but not always those of about 10%.", "Where the asymmetry is near 1, Vzz's sign and axis say little.", "The remaining notes are on the crystal's structure and ground state.", "The magnetic order is undecided, since the lowest states are too close to rank with confidence.", "The gap depends on the order: in r²SCAN+U and on the same k-points, another state, with opposed spins and no net moment, has a gap that is 0.08 eV wider."]}, "run_times": {"this_property": ["r²SCAN+U single point with electric field gradients (42 atoms, 96 k-points, spin-polarised): 1.7 min on 16 vCPUs (AMD EPYC).", "r²SCAN+U single point (42 atoms, 96 k-points, spin-polarised): 2.7 min on 16 vCPUs (AMD EPYC).", "Together these used 71 vCPU-minutes."]}}